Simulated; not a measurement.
{"property": "binding of a point defect to a dislocation", "host": "SiC", "host_structure": "4H", "dislocation": "basal 90° Shockley partial", "burgers_vector": "1/3⟨1-100⟩, 1.78 Å long", "line": "⟨11-20⟩", "glide_plane": "(0001)", "core": "Si core", "form": "glide set, with the single-period reconstruction, which in r²SCAN lies 0.08 eV/Å above the lowest form found", "defect": "Si in place of C", "series": ["Substitutes for C, and its vacancy, at the basal 90° Shockley partial (Si core; single period) in 4H-SiC, by defect", "Si in place of C at the dislocations of 4H-SiC, by dislocation"], "definition": "The defect's energy in the perfect crystal less that at its best place found at the core, each over the same cell without it, so that a positive value means attraction. The defect is defined by the atoms added and removed, and may take any shape. The main value has the Fermi level at the middle of each method's own gap, and on each side the charge that HSE06 makes stable there, among those found. The cores' own bands keep their filling.", "cell": "A periodic cell of 896 atoms, 12.3 Å long along the line, has two straight dislocations of opposite sign, joined by a ribbon of single Shockley stacking fault. Each lies 19 Å from the nearest other, and the cell was strained to cancel its mean stress, except along the line. The two cores are chemically unlike. One dislocation takes the defect.", "method": "Plane-wave PAW DFT in our DFT code, at 0 K, with no vibrations or spin–orbit coupling. Every run has a cutoff of 330 eV (the middle of its fade, and below the program's default for many elements) and Gaussian smearing of 0.01 eV. r²SCAN relaxed the structures, at its own lattice. The values in HSE06 and a dielectric-dependent r²SCAN hybrid (15.1% exact exchange, which is 1/ε∞ in r²SCAN) are single points on those. Each supercell's energy follows our DFT code's search for lower electronic states, magnetic ones included. The reference is a perfect supercell of 896 atoms with the same length along the line. Forces are under 0.02 eV/Å, at the k-point (¼, ¼, ¼). Charged cells have Kumagai and Oba's correction, with r²SCAN's static permittivity (a mean of 10.0), and the two cells are aligned by the potential at the atoms farthest from the cores. A charge counts only where our own test finds its carriers bound to the defect, and not spread through the cell or along a core. A carrier that only a hybrid's own relaxation would trap is missed.", "search": "At the core the learned potential PET-MAD made 56 relaxations, from unlike sites and from random leaps. At each charge of the main search another learned potential relaxed 35 starts. DFT relaxed 19 structures: the lowest of those and some sites picked for their strain or bonding, and at other charges its own lowest and some with a bond opened. The perfect crystal was searched likewise, with 10 in DFT.", "known_errors": "This kind of calculation missed its small check against measurements. In Si, r²SCAN binds neutral O 44% and neutral B 90% more strongly than measured, and neutral Au 53% more weakly, though measurements average over sites. A weaker check of sites, mostly against images of nitride alloys, passed with 9 of 10: in eight cases in GaN, AlN and diamond (four from one experiment) r²SCAN puts the solute on the observed side of the core, as its size alone would, and in GaN it picks the dislocation that gathers more Al, but not the one that gathers more Mg. Binding energies in other hosts, and the charge levels, are unchecked. In 15 repeats, a cell with 1.8 times the atoms changed r²SCAN's binding by 0.025 eV (3%) on average, and by up to 0.08 eV (20%) for a charged dopant in GaAs. In 5, a longer line changed it by 0.016 eV (1%) on average. In 29 random cases, two searches from different seeds, one twice as wide and neither with exchanges of atoms, gave main values within 0.05 eV in 25. For a vacancy and an interstitial in SiC they differed by 0.6 and 0.7 eV (19 and 66%). In 6 cases the energy at some charge differed by over 0.1 eV, so the other charges and the levels are less sure. On 67 bindings in 14 semiconductors, r²SCAN in VASP differed by 0.024 eV (2%) on average, and at most by 0.18 eV (43%), for Cu in InP. That leaves out five in which VASP ended in another spin state, and those in which it gave no value. In 58 tests of r²SCAN, PBEsol and RPBE on small cells, these settings gave forces within 0.5% of those at 600 eV with the default cores.", "charge": {"at_the_core": 0, "in_the_perfect_crystal": 0}, "binding_energy_eV": {"r²SCAN": 2.39, "HSE06": 2.38, "dielectric-dependent r²SCAN hybrid": 2.45}, "agreement": "All find attraction. They span 0.07 eV, or 3% of their mean size.", "second_code": {"about": "r²SCAN single points on the same structures and k-points, in VASP at 520 eV with its own PAW files and from the same starting moments, with the charge 0 on both sides.", "binding_eV": {"VASP": 2.39, "our DFT code": 2.39}}, "by_charge": {"+2": {"r²SCAN at the core": "5 Si at 2.19–2.59 Å, 0.0 μB", "r²SCAN in the perfect crystal": "leaves holes in a band"}, "+1": {"r²SCAN at the core": "5 Si at 2.19–2.58 Å, 1.0 μB", "r²SCAN in the perfect crystal": "4 Si at 2.16–2.21 Å, 1.0 μB", "binding_eV": {"r²SCAN": 3.1, "HSE06": 3.11}}, "0": {"r²SCAN at the core": "4 Si at 2.18–2.26 Å, 0.0 μB", "r²SCAN in the perfect crystal": "4 Si at 2.15 Å, 0.0 μB", "binding_eV": {"r²SCAN": 2.39, "HSE06": 2.38}}, "−2": {"r²SCAN at the core": "leaves electrons in a band", "r²SCAN in the perfect crystal": "leaves electrons in a band"}}, "charge_levels": {"about": "Transitions between the charges that count, in eV above the perfect crystal's valence edge, so with no shallow, hydrogen-like ones. HSE06 has only the charges that r²SCAN makes stable in or near its gap, at the core or in the crystal. The core's are given only within the window in which the clean core stays neutral, as judged by the clean array's bands and by opening a bond to trap two carriers.", "r²SCAN": {"crystal's_gap": 2.61, "in_the_perfect_crystal": {"+1/0": 0.07}, "window": [0.51, 2.07], "at_the_core": {"+2/+1": 0.64, "+1/0": 0.78}, "binding_eV_with_the_Fermi_level_at_the_window's_ends": [2.79, 2.39]}, "HSE06": {"crystal's_gap": 3.14, "in_the_perfect_crystal": {"+1/0": 0.29}, "window": [0.76, 2.61], "at_the_core": {"+2/0": 1.04}, "binding_eV_with_the_Fermi_level_at_the_window's_ends": [2.94, 2.38]}}, "by_place": {"about": "r²SCAN's binding at each unlike place that it relaxed, with the charge 0 there and in the perfect crystal. The crystal has hexagonal and cubic sites, and the reference is the lower, so a place of the other sort includes their difference.", "columns": ["x from the core's middle (Å)", "y", "the clean site's volume (% over the crystal's)", "nearest atoms", "binding (eV)"], "rows": [[0.3, -2.3, 12.9, "4 Si at 2.18–2.26 Å", 2.39], [-1.4, 0.1, -0.3, "5 Si at 2.19–2.57 Å", 2.0], [1.3, 0.1, 0.5, "5 Si at 2.19–2.58 Å", 1.68], [6.6, -10.2, 0.0, "4 Si at 2.15–2.16 Å", 0.21, "between the dislocations"], [0.4, 5.1, -4.9, "4 Si at 2.12–2.14 Å", -0.84]]}, "structures_in_r²SCAN": {"about": "Of the main states. Atoms are given in Å from the guest, with z along the line, and at the core y normal to (0001). The crystal's nearest neighbours are 1.89 Å apart. A Löwdin charge depends on its basis, and suits only a comparison of the two places.", "clean_core": {"period_ang": 3.08, "in_6.16_ang_of_line": {"rings_of_3_4_5_or_7_atoms": {"5": 2, "7": 6}, "atoms_without_their_four_usual_neighbours": {"Si bonded to 3 C and 1 Si": 4}}, "shortest_and_longest_bonds_ang": {"Si–C": [1.84, 2.02], "Si–Si": [2.39, 2.39]}, "least_and_greatest_bond_angle_deg": [95, 134]}, "at_the_core": {"ang_from_the_core's_middle": 2.3, "side": "away from the extra half-plane (stretched)", "clean_site's_Voronoi_volume_percent_over_the_crystal's": 12.9, "clean_site's_neighbours": {"Si": 4}, "electron's_potential_energy_at_the_clean_site_over_the_far_atoms'_eV": -0.57, "nearest_atoms": "4 Si at 2.18–2.26 Å", "ang_off_its_site": 0.1, "host_atoms_that_moved_over_0.3_bonds": 0, "Lowdin_charge_e": -0.24, "moment_added_to_the_cell_muB": 0.0, "atoms": ["Si 0.00 0.00 0.00", "Si 1.25 0.54 1.71", "Si 1.25 0.56 -1.75", "Si -2.17 0.54 0.17", "Si 0.06 -2.26 0.06", "C 0.08 -0.08 -3.12", "Si 0.75 3.04 -0.23", "C 0.08 -0.08 3.16", "C 1.58 2.39 1.37", "C -2.85 -0.22 -1.41", "C 1.00 -2.77 -1.50", "C -1.77 -2.80 0.11", "C -2.85 -0.22 1.73", "C 2.96 -0.23 -1.56", "C 1.00 -2.77 1.62", "C -2.37 2.38 0.32", "C 2.97 -0.24 1.58", "C 1.56 2.41 -1.80"]}, "in_the_perfect_crystal": {"nearest_atoms": "4 Si at 2.15 Å", "ang_off_its_site": 0.02, "host_atoms_that_moved_over_0.3_bonds": 0, "Lowdin_charge_e": -0.21, "moment_added_to_the_cell_muB": 0.0, "relaxation_volume_from_the_cell's_pressure_ang3": 15.7, "atoms": ["Si 0.00 0.00 0.00", "Si -1.02 0.74 1.74", "Si -1.02 0.74 -1.74", "Si 0.00 -2.15 0.00", "Si 2.02 0.74 0.00", "C 0.91 -2.56 1.58", "C 0.91 -2.56 -1.58", "C 0.00 0.02 -3.15", "C 0.00 0.02 3.15", "C -1.83 -2.56 0.00", "Si 0.00 3.16 0.00", "C 2.74 0.02 -1.58", "C 2.74 0.02 1.58", "C -2.74 0.02 -1.58", "C -2.74 0.02 1.58", "C 1.82 2.61 0.00", "C -0.92 2.61 1.58", "C -0.92 2.61 -1.58"]}}, "run_times": ["r²SCAN relaxation of the host alone in the dipole's cell, with a search for lower electronic states, in our DFT code (896 atoms): 529 s on 32 vCPUs (AMD EPYC).", "a search of a defect's sites and shapes, with the learned potential PET-MAD, 2 runs (896 atoms): 293 to 353 s each on 16 vCPUs (AMD EPYC, Intel Xeon).", "r²SCAN relaxation of the defect in the dipole's cell, with a search for lower electronic states, in our DFT code, 19 runs (896 atoms): 33 to 94 s each on one H100.", "relaxations with a learned potential, and not DFT, 8 runs (896 atoms): 8 to 13 s each on one shared H100.", "r²SCAN relaxation of the host after the guest has left, in the dipole's cell, with a search for lower electronic states, in our DFT code, 2 runs (896 atoms): 36 to 37 s each on one H100.", "HSE06 single point of the defect in the dipole's cell, with a search for lower electronic states, in our DFT code, 3 runs (896 atoms): 59 to 65 s each on one H100.", "HSE06 single point of the host alone in the dipole's cell, with a search for lower electronic states, in our DFT code (896 atoms): 61 s on one H200.", "r²SCAN relaxation of carriers that the clean core traps, in the dipole's cell, with a search for lower electronic states, in our DFT code, 2 runs (896 atoms): 951 to 1,239 s each on 32 vCPUs (AMD EPYC).", "HSE06 single point of carriers that the clean core traps, in the dipole's cell, with a search for lower electronic states, in our DFT code (896 atoms): 58 s on one H100.", "dielectric-dependent r²SCAN hybrid single point of the defect in the dipole's cell, with a search for lower electronic states, in our DFT code (896 atoms): 84 s on one H100.", "dielectric-dependent r²SCAN hybrid single point of the host alone in the dipole's cell, with a search for lower electronic states, in our DFT code (896 atoms): 83 s on one H100.", "r²SCAN relaxation of the host alone in the perfect supercell, with a search for lower electronic states, in our DFT code (896 atoms): 455 s on 32 vCPUs (AMD EPYC).", "r²SCAN relaxation of the defect in the perfect supercell, with a search for lower electronic states, in our DFT code, 10 runs (896 atoms): 30 to 214 s each on one H100.", "HSE06 single point of the defect in the perfect supercell, with a search for lower electronic states, in our DFT code, 2 runs (896 atoms): 68 to 79 s each on one H100.", "HSE06 single point of the host alone in the perfect supercell, with a search for lower electronic states, in our DFT code (896 atoms): 61 s on one H200.", "dielectric-dependent r²SCAN hybrid single point of the defect in the perfect supercell, with a search for lower electronic states, in our DFT code (896 atoms): 86 s on one H100.", "dielectric-dependent r²SCAN hybrid single point of the host alone in the perfect supercell, with a search for lower electronic states, in our DFT code (896 atoms): 88 s on one H100."]}